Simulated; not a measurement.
{"formula": "Y3Ni4Ge2Si2", "space_group": "Immm", "property": "relaxed structure and formation energy", "method": {"name": "r²SCAN", "program": "dft", "known_error": "On alloys and other crystals with few anions or none in our tests, it missed measured formation enthalpies by 0.05 eV per atom and volumes by 1.5% on average. Its competing phases and elements may have used any of our builds. Put on one zero, their energies agreed within 0.13 meV per atom in nine of ten, but about one magnetic run in fifty ended in another state."}, "notes": ["A learned potential took the relaxation's first steps, and DFT finished it. No distortion of lower symmetry was looked for, except any that an order of spins or orbitals brings, so the crystal may be unstable against one.", "The hull is built from a list of measured and predicted phases of these elements, in the same method. Most of those were relaxed by a learned potential and then loosely by DFT, which in a few left the potential's cell as it was.", "In our tests the cohesive energies of 22 transition metals missed by 0.4 eV per atom on average, and a compound carries its elements' errors in proportion.", "The states at the Fermi level are averaged over about 0.1 eV.", "A label such as Y1 counts that element's sites, in the structure's order.", "Our list of phases has no other structure of this formula, so none was compared."], "structure": {"cell": {"a": 4.006, "b": 6.61, "c": 13.486}, "sites": [["Y", "2a", 0, 0, 0], ["Y", "4j", 0.5, 0, 0.3706], ["Ni", "8l", 0, 0.3048, 0.3162], ["Ge", "4h", 0, 0.1941, 0.5], ["Si", "4i", 0, 0, 0.2178]], "relaxed_in": "r²SCAN", "before_relaxation": {"source": "a calculated one from the Open Quantum Materials Database", "space_group": "Immm", "cell": {"a": 4.027, "b": 6.676, "c": 13.553}, "sites": [["Y", "2a", 0, 0, 0], ["Y", "4j", 0.5, 0, 0.371], ["Ni", "8l", 0, 0.3044, 0.3175], ["Ge", "4h", 0, 0.1943, 0.5], ["Si", "4i", 0, 0, 0.2179]]}}, "values": {"formation_energy_eV_per_atom": -0.804, "energy_above_hull_meV_per_atom": 47, "cohesive_energy_eV_per_atom": 5.17, "band_gap_eV": 0.0, "states_at_fermi_level_per_eV_per_atom": 0.45, "unenhanced_sommerfeld_coefficient_mJ_per_K2_per_mol_of_atoms": 1.06, "density_g_per_cm3": 6.54, "volume_Å3_per_atom": 16.23, "magnetic_order": "none", "dimensions_of_bonding": 3, "is_polar": false, "nearest_neighbours_Å": {"Ni–Si": 2.41, "Ge–Ge": 2.57, "Y–Ni": 2.83, "Y–Ge": 2.85}, "neighbours": {"Y1": "4 Ge at 2.85 Å and 2 Si at 2.94 Å", "Y2": "6 Ni (2 at 2.83 and 4 at 2.93 Å), 2 Si at 2.87 Å, 4 Ge at 2.95 Å and 1 Y at 3.49 Å", "Ni": "3 Si (1 at 2.41 and 2 at 2.43 Å), 3 Ni (1 at 2.58 and 2 at 2.78 Å), 1 Ge at 2.58 Å and 3 Y (1 at 2.83 and 2 at 2.93 Å)", "Ge": "1 Ge at 2.57 Å, 2 Ni at 2.58 Å and 6 Y (2 at 2.85 and 4 at 2.95 Å)", "Si": "6 Ni (2 at 2.41 and 4 at 2.43 Å) and 3 Y (2 at 2.87 and 1 at 2.94 Å) [2 more Y at 3.51 Å]"}, "shortest_distances_of_other_pairs_Å": {"Si–Si": 3.96}, "lowest_mixture_of_other_formulas": [{"formula": "YNiGe", "space_group": "Pnma", "share_of_atoms": 0.545, "formation_energy_eV_per_atom": -0.831, "structure_is_from": "the Materials Project"}, {"formula": "YNi2Si2", "space_group": "I4/mmm", "share_of_atoms": 0.455, "formation_energy_eV_per_atom": -0.873, "structure_is_from": "the Materials Project"}], "energy_above_that_mixture_meV_per_atom": 47}, "notes_on_the_results": {"notes": ["The formation energy is relative to hcp Y (ferromagnetic in r²SCAN, unlike the real metal; the moments lower that metal by about 40 meV per Y atom), ferromagnetic fcc Ni, diamond Ge and diamond Si.", "No lower state came from starting with parallel or opposed spins."]}, "run_times": {"relaxation_and_ground_state": ["The learned potential PET-OMat, first guess at the structure, which DFT may not use (11 atoms): 8 s on 4 vCPUs (AMD EPYC).", "r²SCAN single point, 9 runs (11 atoms): from 10 s (48 k-points, spin-polarised) to 30 s (192 k-points, spin-polarised, light settings) on 4 vCPUs (AMD EPYC), summing to 3.0 min.", "r²SCAN single point, 3 runs (spin-polarised, light settings): from 11 s (11 atoms, 192 k-points) to 30 s (22 atoms, 120 k-points) on 16 vCPUs (AMD EPYC), summing to 61 s.", "r²SCAN relaxation (11 atoms, 240 k-points, 6 steps): 12 s on 16 vCPUs (AMD EPYC).", "r²SCAN single point with band energies (11 atoms, 240 k-points, bands at 210 k-points): 14 s on 16 vCPUs (AMD EPYC).", "Together these used 36 vCPU-minutes."]}}